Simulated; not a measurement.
{"formula": "Na2CuSb2", "space_group": "C2/m", "property": "optical response and colour of a metal", "method": {"name": "r²SCAN+rVV10", "program": "dft", "known_error": "In our tests on 21 metals, its reflectance near 633 nm missed the measured one by 4 percentage points in the median, but by 19 to 28 in copper, TiN and AuAl₂, and in an earlier test by 38 in VN."}, "notes": ["The spectrum is that of independent particles, without local fields or spin–orbit coupling. The free electrons' damping isn't calculated, but taken as 0.1 eV. The transitions between bands are smeared by 0.1 eV, and their lifetimes, which would smooth peaks and dips, are left out.", "A reflectance is a flat surface's at normal incidence, and the colour is that of its mirror reflection in daylight. They and ε are means over polarisations. The film is free-standing and has that mean ε, and the sunlight is AM1.5G. The sphere is far smaller than the wavelength, and a value for a range is a mean over photon energy. The dip is the lowest clear local minimum from 390 to 750 nm, and its place is only rough.", "r²SCAN+rVV10 puts the filled d bands of Cu too high, so any transitions from them begin too low, in a true metal by some tenths of an eV.", "The lowest plasmon is taken as the first energy at which ε₁ rises through zero with an ε₂ under 2, or under 5 if that zero is sharp. The strongest peak of energy loss can lie far higher. Over 8 eV ε₁ often grazes zero, so the plasmon can be many eV wide, and another zero could have counted. Its energy hasn't been tested against measurement."], "values": {"unscreened_plasma_energy_of_free_electrons_eV": 3.14, "least_unscreened_plasma_energy_over_polarisations_eV": 2.35, "polarisation_of_plasmon_and_onset": "in the direction in which the crystal conducts best", "lowest_plasmon_eV": 13.36, "interband_onset_eV": null, "reflectance_percent": {"450 nm": 40, "550 nm": 34, "633 nm": 39, "650 nm": 39}, "permittivity_at_633_nm": {"ε1": 6.5, "ε2": 11}, "dip_in_reflectance": {"wavelength_nm": 550, "reflectance_percent": 34}, "interband_ε2": {"0.5 eV": 14, "0.75 eV": 10, "1 eV": 6.8, "1.25 eV": 5.2, "1.5 eV": 6.6, "2 eV": 11, "3 eV": 12, "5 eV": 7.8}, "colour_CIELAB": {"L*": 66, "a*": 5, "b*": -6, "C*": 8}, "sunlight_absorbed_by_an_opaque_piece_percent": 60, "daylight_through_a_10_nm_film_percent": 39, "width_of_hyperbolic_range_eV": 0.16, "absorption_of_a_small_sphere_in_water_um2_per_um3": {"400 to 700 nm": 13, "700 to 1350 nm": 9.5}, "mean_interband_ε2_from_800_to_2500_nm": 8.0}, "structure": {"cell": {"a": 11.2, "b": 4.549, "c": 10.847, "beta": 119.47}, "sites": [["Na", "4i", 0.0057, 0, 0.1757], ["Na", "4i", 0.1886, 0, 0.6028], ["Cu", "4i", 0.2789, 0, 0.1414], ["Sb", "4i", 0.3531, 0, 0.9387], ["Sb", "4i", 0.4886, 0, 0.6239]], "relaxed_in": "r²SCAN+rVV10", "starting_structure": "a calculated one from the Alexandria database"}, "ground_state": {"method": "r²SCAN+rVV10", "program": "dft", "energy_above_hull_meV_per_atom": 31, "magnetic_order": "none"}, "notes_on_the_results": {"notes": ["The free electrons' plasma energy is 3.14 eV (3.8 along b, 3.1 at 15° from a and 2.4 at 14° from c). The plasmon is given for light polarised in the direction in which the crystal conducts best. That polarisation's ε₁ first rises through zero at 1.26 eV, but with an ε₂ of 5.6 that is too damped to count as a plasmon. The lowest zero that is sharp, or has little loss, is the plasmon at 13.36 eV.", "Up to 8 eV, the mean ε₂ of the transitions between bands has a local peak of 13 at 2.8 eV. For light polarised in the direction in which the crystal conducts best, the ε₂ of the transitions between bands is already over 1 at 0.3 eV, the lowest energy that is looked at, so no onset is given. A clear window, in which it stays under 1 just above the plasmon, is looked for only where the plasmon lies under 5 eV.", "At 633 nm, by axis, ε is 1.3 + 7.5i along b, 8.4 + 16i at 4° from a and 9.9 + 10i nearly perpendicular to the ab plane. Depending on the polarisation, the reflectance runs from 34 to 45%, a contrast of 11 points.", "Between 0.5 and 5 eV, a small sphere of it in water absorbs with its most prominent peak at 1.14 eV, where its cross-section for each volume is 16 μm² per μm³ and ε is −2.4 + 5.2i for the polarisation that absorbs most. By 5 eV that cross-section has risen further, to 64. The sphere's plasmon needs ε₁ near −3.5 and a small ε₂.", "From 0.86 eV to 1.02 eV the crystal is hyperbolic: ε₁ is negative for one polarisation and positive for another, and in both larger in size than ε₂. The loss matters least at 0.95 eV, where ε is −8.0 + 6.2i along b and 9.5 + 7.4i at 16° from c. Its lower end is set by the positive ε₁, and just beyond it ε is 7.4 + 7.7i at 13° from c. Its upper end is set by the negative ε₁, and just beyond it ε is −5.4 + 5.6i along b."]}, "run_times": {"this_property": ["r²SCAN+rVV10 single point with independent-particle optics (10 atoms, 288 k-points, 136 bands, k·p interpolation between the k-points): 54 s on 16 vCPUs (Intel Xeon)."]}}